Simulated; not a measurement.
{"formula": "Ca2InGe", "space_group": "Amm2", "property": "orbital make-up of the electronic states", "method": {"name": "r²SCAN, with Löwdin's projections of the states", "program": "our DFT code", "known_error": "In our tests on 61 crystals, our DFT code and VASP agreed within 0.05 eV on a centre and 1 point on a share nine times in ten, but another choice of orbitals often changes a share by 10 to 60% of itself, and typically moves a centre by 0.1 eV, or by 0.3 for an early metal's d and 0.7 for a metal's p."}, "notes": ["Our DFT code projects the states on free atoms' orbitals, made orthogonal by Löwdin's method, and our own script averages over energy, so counts and shares are approximate.", "A shell's centre is the mean energy of the middle 80% of its filled states, over all its element's atoms, and its marks are the means around their 10% and 90% points. Its count includes its share of the bonds, so a formally empty shell has one too.", "Energies are from the Fermi level, and states are counted down to −17 eV. A shell may have gaps between its marks, so its centre is a mean and needn't be a level. Weight in a distant band can pull a mark far out, and the centre too.", "Densities of states are of both spins, and are converged to about 5%, except beside narrow peaks and in dips. Those at the Fermi level are averaged over about 0.1 eV, so beside a steep edge they take in its tail.", "The rest of the states lies in shells that aren't named, such as most elements' outer s, or in no orbital, as between the atoms. Most metals' empty p shells aren't projected on, so their neighbours' counts and shares take in part of that weight.", "The empty d shell of Ca is projected on for the shares, and not for the counts.", "The d shell of Ca is wide enough to take in part of the neighbours' states, so its weight at the Fermi level can be too high.", "These states are calculated without spin–orbit coupling, which would split In 5p."], "structure": {"cell": {"a": 4.319, "b": 4.548, "c": 11.336}, "sites": [["Ca", "2a", 0, 0, 0], ["Ca", "2b", 0.5, 0, 0.2796], ["In", "2a", 0, 0, 0.709], ["Ge", "2b", 0.5, 0, 0.5581]], "relaxed_in": "r²SCAN", "starting_structure": "a calculated one from the Open Quantum Materials Database"}, "values": {"filled_shells": {"In 5s": {"electrons_per_atom": 1.4, "centre_eV": -5.37, "lower_mark_eV": -8.7, "upper_mark_eV": -2.3}, "In 5p": {"electrons_per_atom": 2.8, "centre_eV": -1.77, "lower_mark_eV": -6.1, "upper_mark_eV": -0.5}, "Ge 4s": {"electrons_per_atom": 1.5, "centre_eV": -7.94, "lower_mark_eV": -9.0, "upper_mark_eV": -4.2}, "Ge 4p": {"electrons_per_atom": 3.7, "centre_eV": -1.74, "lower_mark_eV": -4.5, "upper_mark_eV": -0.6}}, "states_at_the_fermi_level_per_eV_per_atom": 0.23, "mean_states_per_eV_per_atom_in_ranges_from_the_fermi_level": {"−1.5 to 0 eV": 0.65, "−0.3 to 0 eV": 0.29, "0 to 0.3 eV": 0.21, "0 to 1.5 eV": 0.43}, "shares_at_the_fermi_level_percent": {"Ca 3d": 42, "In 5p": 34, "Ge 4p": 18, "In 5s": 1, "the rest": 4}, "states_at_the_fermi_level_per_eV_per_atom_of_its_element": {"Ca 3d": 0.19, "In 5s": 0.012, "In 5p": 0.31, "Ge 4s": 0.002, "Ge 4p": 0.16}}, "ground_state": {"method": "r²SCAN", "program": "our DFT code", "energy_above_hull_meV_per_atom": 18, "magnetic_order": "none"}, "notes_on_the_results": {"notes": ["Within 1.5 eV of the Fermi level the density of states, per eV and atom and averaged over about 0.1 eV, is highest (1.09) at −0.95 eV. It stays above half of that from −1.53 to −0.48 eV, which reaches beyond those 1.5 eV. Within 1.5 eV of the Fermi level it is lowest (0.21) at +0.15 eV."]}, "run_times": {"this_property": ["Our DFT code, r²SCAN single point with density of states, 2 runs (4 atoms, 648 k-points, 3,840-point k-mesh for the density of states): 25 to 27 s each on 16 vCPUs (AMD EPYC).", "Of these, the runs added for the analysis of the shells (methods run: r²SCAN) used 6.7 vCPU-minutes.", "Of these, the runs added for the analysis of the Fermi level (methods run: r²SCAN) used 7.2 vCPU-minutes.", "A calculation may also rest on runs that weren't added for it."]}}